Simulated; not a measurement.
{"formula": "In3SeS3", "space_group": "I-43m", "property": "plasma frequency and Fermi velocity", "method": {"name": "r²SCAN", "program": "The DFT code and BoltzTraP2 26.3.1", "known_error": "In our tests on 28 metals, its plasma frequencies missed the measured ones by 13% in the median and were mostly too high, most of all in the magnets Fe and FeSn, at 1.7 and 2.6 times the measured."}, "notes": ["BoltzTraP2 interpolated the bands from 47 irreducible k-points. The sums over the Fermi surface are at 300 K, without spin–orbit coupling. The plasma frequency is Drude's, unscreened. All electrons are taken to have one mean free path λ, which isn't calculated. Correlations that make electrons heavier are left out."], "structure": {"cell": {"a": 10.923}, "sites": [["In", "24g", 0.1248, 0.1248, 0.3692], ["Se", "8c", 0.1239, 0.1239, 0.1239], ["S", "24g", 0.1255, 0.1255, 0.6147]], "relaxed_in": "r²SCAN", "starting_structure": "a calculated one from the Alexandria database"}, "values": {"plasma_frequency_eV": 3.01, "rms_fermi_velocity_1e5_m_per_s": 5.66, "resistivity_times_mean_free_path_1e-16_ohm_m2": 32.4}, "ground_state": {"method": "r²SCAN", "program": "dft", "energy_above_hull_meV_per_atom": 71, "magnetic_order": "none"}, "notes_on_the_results": {"notes": ["On their own k-mesh, these sums have 0.25 states per eV and atom at the Fermi level.", "The remaining notes are on the crystal's structure and ground state.", "The ground state's Fermi level lies about 1.2 eV above a gap of about 0.7 eV, with 4 electrons between them for every 28 atoms."]}, "run_times": {"this_property": ["r²SCAN single point with band energies, 5 runs (28 atoms, 5×5×5 k-mesh): from 14 s (bands at 10 k-points) to 2.9 min (bands at 320 k-points) on 16 vCPUs, summing to 6.0 min.", "BoltzTraP2, band interpolation and Boltzmann transport, 3 runs (28 atoms): from 3 s (6 bands, 10 irreducible k-points) to 4 s (8 bands, 47 irreducible k-points) on 4 vCPUs (AMD EPYC), summing to 10 s.", "Together these used 97 vCPU-minutes."]}}